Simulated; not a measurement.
{"formula": "YCo4B4", "space_group": "P4_2/nmc", "property": "magnetic moments under pressure", "method": {"name": "r²SCAN, from cells of slightly less and more volume with the shape and atoms relaxed, at 0 K", "program": "dft", "known_error": "In our tests of r²SCAN on three strongly magnetic metals, the net moment's fall with pressure was within 12% of the measured one in two of them, but three times too small in YFe₂, and in 29 crystals whose d ln m/d ln V was 1 or more, another meta-GGA found no magnetic order in half, and typically differed by a factor of two in the rest."}, "notes": ["The remaining notes are on the crystal's structure and ground state.", "A real form can lie above another if it is made at high pressure or temperature. DFT can also misrank two forms, as r²SCAN puts rutile above anatase, and hcp Co above bcc.", "r²SCAN puts the magnetic metals Cr, Fe and Co too low in energy beside many of their compounds, so one that has been made can seem unstable, most of all where that element is among its competing phases.", "r²SCAN can give a metal moments that are too large, or that the real one lacks, and can choose the wrong order."], "caution": "The crystal's structure or ground state is in some doubt; see the notes after the results.", "structure": {"origin_choice": 2, "cell": {"a": 4.995, "c": 6.929}, "sites": [["Y", "2a", 0.75, 0.25, 0.75], ["Co", "8g", 0.25, 0.5044, 0.6157], ["B", "8g", 0.25, 0.0743, 0.9098]], "relaxed_in": "r²SCAN", "starting_structure": "a calculated one from the Materials Project"}, "values": {"log_moment_slope_with_log_volume": 2.5, "hydrostatic_bulk_modulus_GPa": 233}, "ground_state": {"method": "r²SCAN", "program": "dft", "energy_above_hull_meV_per_atom": 17, "magnetic_order": "antiferromagnetic", "kind_of_order_is_decided_in_this_method": false}, "notes_on_the_results": {"notes": ["With 2% less and more volume (steps of 0.02 in ln V), and the shape and atoms relaxed, in the same magnetic order, the pressure changes by +4.87 and −4.47 GPa, which is a bulk modulus of 233 GPa. Each 1% of volume changes a by 0.34% and c by 0.32%.", "The integral of the spin density's size, which is 0.35 μB per atom, changes by −5.01% when squeezed and by +4.98% when stretched, so d ln m/d ln V is 2.50.", "The remaining notes are on the crystal's structure and ground state.", "The crystal lies 17 meV per atom above another structure of this formula, one built by analogy with a form of SmCo₄B₄, in space group P4_2/n.", "The magnetic order is undecided, since the lowest states are too close to rank with confidence.", "In its magnetic order, a distortion strains the crystal by up to 0.5% and shifts atoms by up to 0.04 Å, which is averaged out in the structure that is given."]}, "run_times": {"this_property": ["r²SCAN relaxation in a fixed cell, 7 runs (36 atoms, 250 k-points, spin-polarised): from 89 s (2 steps) to 2.7 min (5 steps) on 16 vCPUs (AMD EPYC), summing to 16 min."]}}